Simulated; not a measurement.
{"formula": "Ba3SiO5", "space_group": "I4/mcm", "property": "point defect", "of": {"defect": "C on O's site", "site": ["O", "16l", 0.1272, 0.6272, 0.3373]}, "method": {"name": "HSE06 supercell at one k-point, with the atoms held where r²SCAN left them after a search in PBEsol, and corrected for its size", "program": "VASP 6.6.1, with our DFT code for the band gap and the permittivities, and pydefect 0.10.1 for the correction", "known_error": "Only two deep acceptors' levels were checked, which were 0.06 and 0.13 eV deeper than measured."}, "notes": ["Each charge's spin was chosen in PBEsol, at a k-point that splits degenerate levels, so a higher one may be the true one. Only the nearest neighbours are listed, so longer bonds may be left out.", "The remaining notes are on the crystal's structure and ground state.", "The gap in r²SCAN is typically 20 to 30% too narrow, by our tests."], "caution": "Some of these results are doubtful; see the notes after them.", "values": {"host_band_gap_eV": 5.01, "stable_charges": [3, 2, 1, 0, -1, -2], "transition_levels": [{"charges": "+3/+2", "above_valence_band_eV": 0.84, "below_conduction_band_eV": 4.17}, {"charges": "+2/+1", "above_valence_band_eV": 1.0, "below_conduction_band_eV": 4.01}, {"charges": "+1/0", "above_valence_band_eV": 1.52, "below_conduction_band_eV": 3.5}, {"charges": "0/-1", "above_valence_band_eV": 2.35, "below_conduction_band_eV": 2.66}, {"charges": "-1/-2", "above_valence_band_eV": 3.14, "below_conduction_band_eV": 1.87}]}, "structure": {"cell": {"a": 7.299, "c": 11.273}, "sites": [["Ba", "4a", 0, 0, 0.25], ["Ba", "8h", 0.1824, 0.6824, 0], ["Si", "4b", 0, 0.5, 0.25], ["O", "4c", 0, 0, 0], ["O", "16l", 0.1272, 0.6272, 0.3373]], "relaxed_in": "r²SCAN", "starting_structure": "a measured one from the Crystallography Open Database"}, "ground_state": {"method": "r²SCAN", "program": "our DFT code", "energy_above_hull_meV_per_atom": 0, "magnetic_order": "none"}, "notes_on_the_results": {"notes": ["Charges from +4 to −2 were calculated, in a supercell of 72 atoms whose images lie 10.3 Å apart. There, at one mean-value k-point, away from Γ, VASP relaxed 23 defect structures with PBEsol, and then, with r²SCAN, the best at each charge that the defect held. A relaxation stops, often at its first step in the second functional, once it is predicted to gain under 4 meV more in the first or 8 meV in the second, and that gain is counted. One that runs out of steps may have up to 50 meV left. The size correction (after Kumagai and Oba) uses a static permittivity of 20 to 28 by axis. Of two sites it is on the one that is lowest at a charge of −2, by 1.83 eV in PBEsol. Its other charges were started only there, and on another site its levels may differ.", "VASP then ran HSE06 on seven of the defect's structures and on the perfect cell, with the atoms held. Those are the states that were stable in r²SCAN or might become so, and the hybrid hasn't tested any other charge. The valence-band top is the perfect cell's highest level, moved by r²SCAN's step from its k-point to the true top, and the gap of 5.0 eV is HSE06's by our DFT code.", "As the Fermi level rises through the gap, the defect's charge goes from +3 to +2, then +1, then 0, then −1, then −2. (+3/+2) lies 0.84 eV above the valence-band top and 4.17 eV below the conduction-band bottom. (+2/+1) lies 1.00 eV above the valence-band top and 4.01 eV below the conduction-band bottom. (+1/0) lies 1.52 eV above the valence-band top and 3.50 eV below the conduction-band bottom. (0/−1) lies 2.35 eV above the valence-band top and 2.66 eV below the conduction-band bottom. (−1/−2) lies 3.14 eV above the valence-band top and 1.87 eV below the conduction-band bottom.", "Counting from the valence-band top, the study from r²SCAN's energies, in the same gap, has (+3/+1) at 0.94 eV; (+1/0) at 1.29 eV; (0/−1) at 2.37 eV; (−1/−2) at 3.19 eV.", "At a charge of −2, it has 1 Si at 1.76 Å and 1 Ba at 2.65 Å, where O had 1 Si at 1.64 Å and 1 Ba at 2.69 Å. At a charge of −1, with one unpaired electron and 70% of the atoms' spin on one C, it has 1 Si at 1.79 Å, where O had 1 Si at 1.64 Å. At a charge of 0, with two unpaired electrons and 72% of the atoms' spin on one C, it has 1 Si at 1.84 Å, where O had 1 Si at 1.64 Å. At a charge of +1, with one unpaired electron and 66% of the atoms' spin on one C, it has 1 O at 1.49 Å, where O had 1 Si at 1.64 Å, and lies 0.8 Å off the site, and 2 O atoms have moved 0.7 to 0.9 Å towards the defect's site. At a charge of +2, it has 1 O at 1.34 Å, where O had 1 Si at 1.64 Å, and lies 0.9 Å off the site, and one O atom has moved 1.1 Å towards the defect's site.", "At a charge of +4, HSE06 leaves a force of 2.4 eV/Å, net of any in the perfect cell, on an atom of a localised state that misses being stable by 0.29 eV, so that state might gain up to some tenths of an eV by relaxing.", "The charge +2 is stable by only 0.08 eV, which is within this method's error, so it may not be stable at all. HSE06 often makes so wide a gap too narrow, by a few tenths of an eV or, in the widest, by over 2 eV, so levels may lie further from one edge or both than is given, and one just inside the true gap may be missed."]}, "run_times": {"this_property": ["Our DFT code, r²SCAN single point (18 atoms, 32 k-points): 8 s on 4 vCPUs (AMD EPYC).", "Our DFT code, HSE06 single point with band energies (18 atoms, 16 k-points, bands at 1 k-point): 31 s on 16 vCPUs (AMD EPYC).", "Our DFT code, r²SCAN single point with band energies (18 atoms, 75 k-points, bands at 4 k-points): 6 s on 4 vCPUs (AMD EPYC).", "Our DFT code, r²SCAN DFPT Γ-point phonons, permittivity and Born charges with their ground state (18 atoms, 32 k-points, 32-point k-mesh for the density and further k-points of its own for the field's response): 26 s on 16 vCPUs (AMD EPYC).", "pydefect, finite-size charge corrections, 30 runs: 2 to 3 s each on 4 vCPUs, summing to 67 s.", "Its runs, timed or not, include those on the perfect crystal, and the semilocal search for the defect's structures."]}}